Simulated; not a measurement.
{"formula": "CuAgAuZn3", "space_group": "P2_1/m", "property": "relaxed structure and formation energy", "method": {"name": "r²SCAN", "program": "dft", "known_error": "On alloys and other crystals with few anions or none in our tests, it missed measured formation enthalpies by 0.05 eV per atom and volumes by 1.5% on average. Its competing phases and elements may have used any of our builds. Put on one zero, their energies agreed within 0.13 meV per atom in nine of ten, but about one magnetic run in fifty ended in another state."}, "notes": ["DFT took every step of the relaxation. No distortion of lower symmetry was looked for, except any that an order of spins or orbitals brings, so the crystal may be unstable against one.", "The values with spin–orbit coupling rest on a further run, with no atom moved. All the others leave it out.", "The hull is built from a list of measured and predicted phases of these elements, in the same method. Most of those were relaxed by a learned potential and then loosely by DFT, which in a few left the potential's cell as it was.", "In our tests the cohesive energies of 22 transition metals missed by 0.4 eV per atom on average, and a compound carries its elements' errors in proportion.", "The states at the Fermi level are averaged over about 0.1 eV.", "A label such as Zn1 counts that element's sites, in the structure's order.", "The formation energy is relative to fcc Cu, fcc Ag, fcc Au and hcp Zn.", "Our list of phases has no other structure of this formula, so none was compared."], "caution": "Some of these results are doubtful; see the notes after them.", "values": {"formation_energy_eV_per_atom": -0.039, "energy_above_hull_meV_per_atom": 109, "cohesive_energy_eV_per_atom": 2.47, "band_gap_eV": 0.0, "states_at_fermi_level_per_eV_per_atom": 0.26, "unenhanced_sommerfeld_coefficient_mJ_per_K2_per_mol_of_atoms": 0.62, "density_g_per_cm3": 10.48, "volume_Å3_per_atom": 14.91, "magnetic_order": "none", "formation_energy_with_spin_orbit_eV_per_atom": -0.043, "band_gap_with_spin_orbit_eV": 0.0, "states_at_fermi_level_with_spin_orbit_per_eV_per_atom": 0.27, "dimensions_of_bonding": 3, "is_polar": false, "nearest_neighbours_Å": {"Cu–Zn": 2.53, "Zn–Zn": 2.61, "Au–Zn": 2.69, "Ag–Zn": 2.7}, "neighbours": {"Cu": "7 Zn at 2.53 to 2.71 Å, 3 Ag (2 at 2.76 and 1 at 2.89 Å) and 2 Cu at 2.85 Å [cuboctahedron]", "Ag": "3 Zn (1 at 2.70 and 2 at 2.74 Å), 4 Ag (2 at 2.73 and 2 at 2.85 Å), 3 Cu (2 at 2.76 and 1 at 2.89 Å) and 2 Au at 2.81 Å [cuboctahedron]", "Au": "6 Zn at 2.69 to 2.83 Å, 2 Ag at 2.81 Å and 4 Au (2 at 2.85 and 2 at 2.89 Å) [cuboctahedron]", "Zn1": "6 Zn (2 at 2.61, 2 at 2.83 and 2 at 2.85 Å), 3 Cu (1 at 2.67 and 2 at 2.71 Å), 1 Ag at 2.70 Å and 2 Au at 2.78 Å [cuboctahedron]", "Zn2": "2 Cu at 2.53 Å, 7 Zn at 2.62 to 3.00 Å and 3 Au (2 at 2.69 and 1 at 2.83 Å) [cuboctahedron]", "Zn3": "7 Zn at 2.62 to 3.00 Å, 2 Cu at 2.68 Å, 2 Ag at 2.74 Å and 1 Au at 2.81 Å [cuboctahedron]"}, "shortest_distances_of_other_pairs_Å": {"Cu–Au": 3.89}, "lowest_mixture_of_other_formulas": [{"formula": "Cu5Zn8", "space_group": "I-43m", "share_of_atoms": 0.433, "formation_energy_eV_per_atom": -0.126, "structure_is_from": "the Materials Project"}, {"formula": "AgAuZn", "space_group": "P6_3/mmc", "share_of_atoms": 0.3, "formation_energy_eV_per_atom": -0.169, "structure_is_by_analogy": true}, {"formula": "AgAuZn2", "space_group": "Fm-3m", "share_of_atoms": 0.267, "formation_energy_eV_per_atom": -0.158, "structure_is_from": "the Materials Project"}], "energy_above_that_mixture_meV_per_atom": 109, "lower_form_from_a_second_start": {"space_group": "P2_1/m", "cell": {"a": 4.941, "b": 4.403, "c": 8.081, "beta": 94.63}, "sites": [["Cu", "2e", 0.1929, 0.25, 0.3138], ["Ag", "2e", 0.1249, 0.25, 0.6406], ["Au", "2e", 0.6695, 0.25, 0.1506], ["Zn", "2e", 0.1511, 0.25, 0.9961], ["Zn", "2e", 0.6494, 0.25, 0.8133], ["Zn", "2e", 0.6394, 0.25, 0.4868]]}}, "structure": {"cell": {"a": 7.94, "b": 2.85, "c": 8.263, "beta": 106.8}, "sites": [["Cu", "2e", 0.1352, 0.25, 0.2789], ["Ag", "2e", 0.1169, 0.25, 0.6234], ["Au", "2e", 0.6235, 0.25, 0.1355], ["Zn", "2e", 0.1133, 0.25, 0.9497], ["Zn", "2e", 0.635, 0.25, 0.796], ["Zn", "2e", 0.6373, 0.25, 0.4791]], "relaxed_in": "r²SCAN", "before_relaxation": {"source": "a calculated one from the Alexandria database", "space_group": "P2_1/m", "cell": {"a": 7.37, "b": 3.097, "c": 8.816, "beta": 110.91}, "sites": [["Cu", "2e", 0.1361, 0.25, 0.2659], ["Ag", "2e", 0.1022, 0.25, 0.6319], ["Au", "2e", 0.622, 0.25, 0.1336], ["Zn", "2e", 0.1207, 0.25, 0.9572], ["Zn", "2e", 0.6191, 0.25, 0.7777], ["Zn", "2e", 0.6565, 0.25, 0.4848]]}}, "notes_on_the_results": {"notes": ["Started from a learned potential's guess instead, DFT relaxes the crystal into another form, with space group P2_1/m and 14.60 Å³ per atom, which is 68 meV per atom lower, and which the energy above the hull doesn't count.", "Neighbours in that form: Cu has 6 Zn at 2.51 to 2.81 Å, 3 Ag (1 at 2.69 and 2 at 2.75 Å) and 2 Au at 2.79 and 2.81 Å. Ag has 7 Zn at 2.61 to 2.92 Å, 3 Cu (1 at 2.69 and 2 at 2.75 Å) and 2 Au at 2.91 Å. Au has 8 Zn at 2.68 to 2.77 Å, 2 Cu at 2.79 and 2.81 Å and 2 Ag at 2.91 Å [anticuboctahedron]. Zn1 has 1 Cu at 2.56 Å, 6 Zn at 2.66 to 2.97 Å, 4 Au (2 at 2.68, 1 at 2.76 and 1 at 2.77 Å) and 1 Ag at 2.87 Å [anticuboctahedron]. Zn2 has 2 Cu at 2.58 Å, 5 Zn at 2.63 to 2.97 Å, 3 Au (1 at 2.72 and 2 at 2.74 Å) and 2 Ag at 2.83 and 2.84 Å [anticuboctahedron]. Zn3 has 3 Cu (1 at 2.51 and 2 at 2.81 Å), 4 Ag (1 at 2.61, 2 at 2.73 and 1 at 2.92 Å), 3 Zn (2 at 2.61 and 1 at 2.63 Å) and 1 Au at 2.73 Å. The shortest Ag–Ag distance is 3.33 Å and Au–Au 3.59 Å.", "The other values and the later notes are of the crystal, and not of that form.", "No lower state came from starting with parallel spins."]}, "run_times": {"relaxation_and_ground_state": ["The learned potential PET-MAD, first guess at the structure, which DFT may not use (12 atoms): 21 s on 4 vCPUs (AMD EPYC).", "r²SCAN single point, 4 runs (12 atoms): from 16 s (180 k-points, light settings) to 30 s (60 k-points, spin-polarised) on 4 vCPUs (Intel Xeon), summing to 91 s.", "r²SCAN single point, 6 runs (12 atoms): from 10 s (192 k-points, spin-polarised, light settings) to 23 s (480 k-points) on 16 vCPUs (Intel Xeon), summing to 93 s.", "r²SCAN relaxation, 5 runs (12 atoms): from 9 s (72 k-points, 6 steps) to 1.8 min (480 k-points, 9 steps) on 16 vCPUs (Intel Xeon), summing to 3.5 min.", "r²SCAN single point with band energies (12 atoms, 240 k-points, bands at 361 k-points): 12 s on 16 vCPUs (AMD EPYC).", "r²SCAN single point with density of states (12 atoms, 108 k-points, 864-point k-mesh for the density of states): 18 s on 16 vCPUs (Intel Xeon).", "r²SCAN+SOC single point with density of states (12 atoms, 108 k-points, 864-point k-mesh for the density of states): 80 s on 16 vCPUs (Intel Xeon).", "Together these used 2.0 vCPU-hours."]}}